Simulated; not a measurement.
{"formula": "La2Rh4Ge3P", "space_group": "P-4m2", "property": "optical response and colour of a metal", "method": {"name": "r²SCAN", "program": "dft", "known_error": "In our tests on 21 metals, its reflectance near 633 nm missed the measured one by 4 percentage points in the median, but by 19 to 28 in copper, TiN and AuAl₂, and in an earlier test by 38 in VN."}, "notes": ["The spectrum is that of independent particles, without local fields or spin–orbit coupling. The free electrons' damping isn't calculated, but taken as 0.1 eV. The transitions between bands are smeared by 0.1 eV, and their lifetimes, which would smooth peaks and dips, are left out.", "A reflectance is a flat surface's at normal incidence, and the colour is that of its mirror reflection in daylight. They and ε are means over polarisations. The film is free-standing and has that mean ε, and the sunlight is AM1.5G. The sphere is far smaller than the wavelength, and a value for a range is a mean over photon energy. The dip is the lowest clear local minimum from 390 to 750 nm, and its place is only rough.", "r²SCAN misplaces the f levels of La, so the transitions from or to them are unreliable.", "The lowest plasmon is taken as the first energy at which ε₁ rises through zero with an ε₂ under 2, or under 5 if that zero is sharp. The strongest peak of energy loss can lie far higher. Over 8 eV ε₁ often grazes zero, so the plasmon can be many eV wide, and another zero could have counted. Its energy hasn't been tested against measurement."], "structure": {"cell": {"a": 4.303, "c": 9.873}, "sites": [["La", "2g", 0, 0.5, 0.2619], ["Rh", "1a", 0, 0, 0], ["Rh", "1b", 0.5, 0.5, 0], ["Rh", "2g", 0, 0.5, 0.6137], ["Ge", "1c", 0.5, 0.5, 0.5], ["Ge", "2g", 0, 0.5, 0.8701], ["P", "1d", 0, 0, 0.5]], "relaxed_in": "r²SCAN", "starting_structure": "a calculated one from the Alexandria database"}, "values": {"unscreened_plasma_energy_of_free_electrons_eV": 3.74, "least_unscreened_plasma_energy_over_polarisations_eV": 2.75, "polarisation_of_plasmon_and_onset": "across c", "lowest_plasmon_eV": 16.11, "interband_onset_eV": null, "reflectance_percent": {"450 nm": 47, "550 nm": 43, "633 nm": 44, "650 nm": 47}, "permittivity_at_633_nm": {"ε1": -0.15, "ε2": 11}, "dip_in_reflectance": {"wavelength_nm": 600, "reflectance_percent": 42}, "interband_ε2": {"0.5 eV": 63, "0.75 eV": 39, "1 eV": 34, "1.25 eV": 29, "1.5 eV": 19, "2 eV": 11, "3 eV": 10, "5 eV": 8.6}, "plasmonic_quality_−ε1/ε2_at_633_nm": 0.01, "colour_CIELAB": {"L*": 72, "a*": 1, "b*": -3, "C*": 3}, "sunlight_absorbed_by_an_opaque_piece_percent": 45, "daylight_through_a_10_nm_film_percent": 34, "width_of_hyperbolic_range_eV": 0.0, "absorption_of_a_small_sphere_in_water_um2_per_um3": {"400 to 700 nm": 19, "700 to 1350 nm": 6.3}, "mean_interband_ε2_from_800_to_2500_nm": 34}, "ground_state": {"method": "r²SCAN", "program": "dft", "energy_above_hull_meV_per_atom": 25, "magnetic_order": "none"}, "notes_on_the_results": {"notes": ["The free electrons' plasma energy is 3.74 eV (4.1 across c and 2.8 along c). The plasmon is given for light polarised across c, where the crystal conducts best. That polarisation's ε₁ first rises through zero at 1.99 eV, but with an ε₂ of 11 that is too damped to count as a plasmon. The lowest zero that is sharp, or has little loss, is the plasmon at 16.11 eV.", "Up to 8 eV, the mean ε₂ of the transitions between bands has local peaks of 80 at 0.4 eV and 14 at 2.6 eV. For light polarised across c, the ε₂ of the transitions between bands is already over 1 at 0.3 eV, the lowest energy that is looked at, so no onset is given. A clear window, in which it stays under 1 just above the plasmon, is looked for only where the plasmon lies under 5 eV.", "At 633 nm, by axis, ε is −0.77 + 11i across c and 1.1 + 9.8i along c. Depending on the polarisation, it reflects 46% across c and 40% along c, a contrast of 6 points.", "Between 0.5 and 5 eV, a small sphere of it in water absorbs with its most prominent peak at 1.92 eV, where its cross-section for each volume is 18 μm² per μm³ and ε is −0.14 + 9.9i for the polarisation that absorbs most. By 5 eV that cross-section has risen further, to 51. The sphere's plasmon needs ε₁ near −3.5 and a small ε₂.", "From 4.90 eV to 5.74 eV, ε₁ is negative for one polarisation and positive for another, and that is the widest of several such stretches. But to count as hyperbolic it has to be larger in size than ε₂ in both, and no such range is 0.05 eV wide. Within that stretch it comes nearest at 5.43 eV, where ε is 1.5 + 6.9i across c and −1.5 + 7.1i along c."]}, "run_times": {"this_property": ["r²SCAN single point with independent-particle optics (10 atoms, 294 k-points, 147-point k-mesh for the optics, 169 bands, k·p interpolation between the k-points): 2.0 min on 4 vCPUs (AMD EPYC)."]}}